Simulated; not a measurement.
{"formula": "FeV3O8", "space_group": "Cm", "property": "surface energy and band edges", "of": {"face": "(0 1 0)", "termination": "FeV3O8, with FeV3O8 at 1.87 Å beneath it as cut"}, "method": {"name": "r²SCAN+U (U = 2.5 eV on Fe and 1 eV on V) on a slab", "program": "dft", "known_error": "Magnets with a gap are untested, and on ten faces of other crystals ionisation energies were on average 0.8 eV too low in r²SCAN and 0.4 eV off in HSE06, and up to 1.7 and 1.1 too low. No slab in those tests had a U."}, "notes": ["The slab was started in the crystal's magnetic order, and no other was tried at the face.", "The moments are sizes, for each element's outermost atoms, however deep those lie. Each is within a sphere whose radius is about 0.4 of its atom's shortest bond, so a change in that bond at the face changes the value by that alone.", "The cut breaks 8.1 V–O (1.90 to 1.95 Å) and 2.7 Fe–O (1.94 Å) bonds per nm², for the two new faces together.", "The slab is bare and stoichiometric. A learned potential (PET-OMat) chose its cut and starting positions, from which r²SCAN+U relaxed it, with its middle held. A reconstruction may have been missed.", "The remaining notes are on the crystal's structure and ground state.", "In our tests on oxides, the gap in r²SCAN with a U missed measured ones by 0.5 eV on average, and was about as often too wide as too narrow.", "r²SCAN+U can choose the wrong magnetic order, or give one to a crystal that really has none."], "caution": "Some of these results are doubtful; see the notes after them.", "values": {"surface_energy_J_per_m2": 0.75, "ionisation_energy_eV": 5.64, "electron_affinity_eV": 4.78, "gap_at_face_eV": 0.86, "tensile_surface_stress_averaged_over_directions_N_per_m": 1.4, "outer_atoms_move_out_from_slab_middle_A": {"O": {"least": -0.09, "greatest": 0.36}, "Fe": -0.06, "V": {"least": -0.2, "greatest": -0.09}}, "moment_within_spheres_of_topmost_atoms_μB": {"Fe": 3.78, "V": {"least": 0, "greatest": 0.83}}, "their_moment_within_spheres_in_the_crystal_μB": {"Fe": 3.88, "V": {"least": 0.14, "greatest": 0.71}}}, "structure": {"cell": {"a": 11.943, "b": 3.742, "c": 6.453, "beta": 106.49}, "sites": [["Fe", "2a", 0, 0, 0], ["V", "2a", 0.1088, 0, 0.5807], ["V", "2a", 0.303, 0, 0.0138], ["V", "2a", 0.4109, 0, 0.5895], ["O", "2a", 0.0773, 0, 0.3173], ["O", "2a", 0.1552, 0, 0.9489], ["O", "2a", 0.2607, 0, 0.6668], ["O", "2a", 0.3491, 0, 0.3227], ["O", "2a", 0.4611, 0, 0.9414], ["O", "2a", 0.5773, 0, 0.6117], ["O", "2a", 0.8397, 0, 0.0186], ["O", "2a", 0.9522, 0, 0.6481]], "relaxed_in": "r²SCAN+U (U = 2.5 eV on Fe and 1 eV on V)", "starting_structure": "a calculated one from the Alexandria database", "slab": {"atoms": 216, "thickness_A": 16.8, "surface_cell": {"a": 11.85, "b": 12.91, "gamma": 105.0}}}, "ground_state": {"method": "r²SCAN+U", "program": "dft", "energy_above_hull_meV_per_atom": 25, "magnetic_order": "antiferromagnetic"}, "notes_on_the_results": {"notes": ["Those differ slightly, which adds to the error of any difference between the runs, and can by itself fail a check.", "HSE06 wasn't run on this slab, and so gives no band edges, but it gives the crystal a gap of 2.07 eV.", "The surface stress isn't converged with thickness: a thinner slab gives 1.2 N/m.", "In the slab's middle, the orbitals that have a U started from the crystal's own filling. Near its faces they went on from a thinner slab's, which had started from that too. The free atoms were slightly shaken. Some or all of the outer V ions ended in another filling than the crystal's. The outer ions' other fillings weren't searched, and one may lie lower.", "The remaining notes are on the crystal's structure and ground state.", "Another structure of this formula, one from Alexandria in space group P-1, lies 6 meV per atom below the crystal.", "In its magnetic order, a distortion shifts atoms by up to 0.01 Å, which is averaged out in the structure that is given."]}, "run_times": {"this_property": ["The learned potential PET-OMat, first guess at the structure, which DFT may not use (24 atoms): 7 s on 4 vCPUs (AMD EPYC).", "The learned potential PET-OMat, screening and relaxations of candidate slabs, 6 runs: from 9 s (at most 96 atoms) to 7.8 min (at most 96 atoms, 11 faces) on 16 vCPUs, summing to 20 min.", "r²SCAN+U single point, 10 runs (spin-polarised): from 21 s (24 atoms, 96 k-points) to 16 min (120 atoms, 16 k-points, cell with vacuum) on 16 vCPUs, summing to 43 min.", "r²SCAN+U relaxation in a fixed cell, 5 runs (spin-polarised): from 1.7 min (24 atoms, 96 k-points, 6 steps) to 37 min (216 atoms, 4 k-points, cell with vacuum, 16 steps) on 16 vCPUs (Intel Xeon), summing to 57 min.", "r²SCAN+U single point with band energies, 3 runs (spin-polarised): from 9 s (24 atoms, 36 k-points, bands at 1 k-point) to 14 min (216 atoms, 9 k-points, bands at 14 k-points, cell with vacuum) on 16 vCPUs, summing to 14 min.", "r²SCAN+U single point, with its SCF unconverged (120 atoms, 16 k-points, spin-polarised, cell with vacuum): 2.0 h on 32 vCPUs (Intel Xeon).", "r²SCAN+U single point (120 atoms, 16 k-points, spin-polarised, cell with vacuum): 7.1 h on 32 vCPUs (Intel Xeon).", "HSE06 single point with band energies (24 atoms, 36 k-points, bands at 5 k-points, spin-polarised): 2.3 min on 16 vCPUs (Intel Xeon).", "Together these used 328 vCPU-hours.", "These runs were for 5 cuts of its faces together."]}}